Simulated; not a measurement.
{"formula": "C11H11CuNO7", "space_group": "P-1", "property": "electric field gradients and quadrupole couplings", "method": {"name": "r²SCAN+rVV10", "program": "dft", "known_error": "In our tests on 74 crystals, none a known magnet or with a U, 83 quadrupole couplings lay typically 10% from the measured ones, but small ones can be far off, and in four salts with nearly degenerate d orbitals Fe's Mössbauer splittings were mostly 1.6 to 3 times too large."}, "notes": ["The gradients are for atoms at rest. Vzz is the tensor's principal value of largest size. A coupling is the size of eQVzz/h, for the isotope's tabulated quadrupole moment Q (Stone, IAEA, INDC(NDS)-0833, 2021). A site's number counts its element's sites in the structure's order.", "The gradients are those of the magnetic state, whose order, uneven filling of the orbitals or slight distortion can give a site a gradient or an asymmetry that the structure's symmetry forbids. Where it makes a site's atoms differ, the largest is given. An NQR line leaves out the hyperfine field of that order, which would split it.", "Our tests had no ²H, and no ¹⁴N in a molecule. Where water or a CH₃, NH₃ or NH₄ group turns, a measured coupling is an average, and can be far smaller.", "The remaining notes are on the crystal's structure and ground state.", "r²SCAN binds monovalent Cu in oxides too weakly against divalent Cu and the metal, by about 0.1 eV for each Cu atom in our test against measurement. So it makes Cu₂O unstable against CuO and Cu, though the real one is stable.", "Without a U, the gap in r²SCAN+rVV10 of a compound with moments on an open d shell can be several times too narrow.", "r²SCAN+rVV10 can choose the wrong magnetic order, or give one to a crystal that really has none."], "caution": "Some of these results are doubtful; see the notes after them.", "values": {"sites": {"N": {"Vzz_1e21_V_per_m2": -5.69, "asymmetry": 0.03, "isotope": "14N", "quadrupole_coupling_size_MHz": 2.81, "highest_NQR_line_MHz": 2.13}, "H1": {"Vzz_1e21_V_per_m2": 3.34, "asymmetry": 0.14, "isotope": "2H", "quadrupole_coupling_size_MHz": 0.231, "highest_NQR_line_MHz": 0.181}, "H2": {"Vzz_1e21_V_per_m2": 2.8, "asymmetry": 0.06, "isotope": "2H", "quadrupole_coupling_size_MHz": 0.193, "highest_NQR_line_MHz": 0.148}, "H3": {"Vzz_1e21_V_per_m2": 2.79, "asymmetry": 0.05, "isotope": "2H", "quadrupole_coupling_size_MHz": 0.193, "highest_NQR_line_MHz": 0.147}, "H4": {"Vzz_1e21_V_per_m2": 3.64, "asymmetry": 0.12, "isotope": "2H", "quadrupole_coupling_size_MHz": 0.251, "highest_NQR_line_MHz": 0.196}, "H5": {"Vzz_1e21_V_per_m2": 2.84, "asymmetry": 0.04, "isotope": "2H", "quadrupole_coupling_size_MHz": 0.196, "highest_NQR_line_MHz": 0.149}, "H6": {"Vzz_1e21_V_per_m2": 3.57, "asymmetry": 0.11, "isotope": "2H", "quadrupole_coupling_size_MHz": 0.247, "highest_NQR_line_MHz": 0.192}, "H7": {"Vzz_1e21_V_per_m2": 3.65, "asymmetry": 0.12, "isotope": "2H", "quadrupole_coupling_size_MHz": 0.252, "highest_NQR_line_MHz": 0.196}, "H8": {"Vzz_1e21_V_per_m2": 2.81, "asymmetry": 0.06, "isotope": "2H", "quadrupole_coupling_size_MHz": 0.194, "highest_NQR_line_MHz": 0.148}, "H9": {"Vzz_1e21_V_per_m2": 3.65, "asymmetry": 0.14, "isotope": "2H", "quadrupole_coupling_size_MHz": 0.252, "highest_NQR_line_MHz": 0.198}, "H10": {"Vzz_1e21_V_per_m2": 2.81, "asymmetry": 0.06, "isotope": "2H", "quadrupole_coupling_size_MHz": 0.194, "highest_NQR_line_MHz": 0.149}, "H11": {"Vzz_1e21_V_per_m2": 3.54, "asymmetry": 0.12, "isotope": "2H", "quadrupole_coupling_size_MHz": 0.245, "highest_NQR_line_MHz": 0.191}, "Cu": {"Vzz_1e21_V_per_m2": -15.5, "asymmetry": 0.27, "Vzz_axis": "at 86° to its shortest bond (to O)", "isotope": "63Cu", "quadrupole_coupling_size_MHz": 82.3, "highest_NQR_line_MHz": 41.6}, "C1": {"Vzz_1e21_V_per_m2": 3.54, "asymmetry": 0.1}, "C2": {"Vzz_1e21_V_per_m2": 3.07, "asymmetry": 0.39}, "C3": {"Vzz_1e21_V_per_m2": 3.6, "asymmetry": 0.12}, "C4": {"Vzz_1e21_V_per_m2": -2.6, "asymmetry": 0.7}, "C5": {"Vzz_1e21_V_per_m2": 3.45, "asymmetry": 0.36}, "C6": {"Vzz_1e21_V_per_m2": 2.78, "asymmetry": 0.39}, "C7": {"Vzz_1e21_V_per_m2": 2.93, "asymmetry": 0.19}, "C8": {"Vzz_1e21_V_per_m2": 2.16, "asymmetry": 0.73}, "C9": {"Vzz_1e21_V_per_m2": 3.35, "asymmetry": 0.1}, "C10": {"Vzz_1e21_V_per_m2": 2.62, "asymmetry": 0.29}, "C11": {"Vzz_1e21_V_per_m2": 3.43, "asymmetry": 0.3}, "O1": {"Vzz_1e21_V_per_m2": -13.7, "asymmetry": 0.83, "isotope": "17O", "quadrupole_coupling_size_MHz": 8.47, "highest_NQR_line_MHz": 2.31}, "O2": {"Vzz_1e21_V_per_m2": 9.69, "asymmetry": 0.68, "isotope": "17O", "quadrupole_coupling_size_MHz": 6.0, "highest_NQR_line_MHz": 1.67}, "O3": {"Vzz_1e21_V_per_m2": -13.0, "asymmetry": 0.67, "isotope": "17O", "quadrupole_coupling_size_MHz": 8.05, "highest_NQR_line_MHz": 2.25}, "O4": {"Vzz_1e21_V_per_m2": 10.6, "asymmetry": 0.71, "isotope": "17O", "quadrupole_coupling_size_MHz": 6.58, "highest_NQR_line_MHz": 1.83}, "O5": {"Vzz_1e21_V_per_m2": -13.4, "asymmetry": 0.4, "isotope": "17O", "quadrupole_coupling_size_MHz": 8.32, "highest_NQR_line_MHz": 2.43}, "O6": {"Vzz_1e21_V_per_m2": -13.8, "asymmetry": 0.78, "isotope": "17O", "quadrupole_coupling_size_MHz": 8.52, "highest_NQR_line_MHz": 2.34}, "O7": {"Vzz_1e21_V_per_m2": -11.8, "asymmetry": 0.5, "isotope": "17O", "quadrupole_coupling_size_MHz": 7.32, "highest_NQR_line_MHz": 2.1}}}, "structure": {"cell": {"a": 6.795, "b": 7.5, "c": 13.049, "alpha": 105.55, "beta": 88.67, "gamma": 116.72}, "sites": [["N", "2i", 0.2126, 0.3354, 0.2078], ["H", "2i", 0.0596, 0.7079, 0.4999], ["H", "2i", 0.1732, 0.5648, 0.0962], ["H", "2i", 0.1944, 0.5067, 0.9004], ["H", "2i", 0.1671, 0.8811, 0.4401], ["H", "2i", 0.243, 0.2093, 0.7929], ["H", "2i", 0.2748, 0.4973, 0.6906], ["H", "2i", 0.2984, 0.7197, 0.6969], ["H", "2i", 0.2861, 0.9705, 0.8794], ["H", "2i", 0.3247, 0.2436, 0.5578], ["H", "2i", 0.3308, 0.8864, 0.0452], ["H", "2i", 0.4009, 0.192, 0.6518], ["Cu", "2i", 0.1588, 0.5515, 0.3206], ["C", "2i", 0.2126, 0.4048, 0.9406], ["C", "2i", 0.202, 0.4386, 0.0487], ["C", "2i", 0.2425, 0.2352, 0.8786], ["C", "2i", 0.2285, 0.3071, 0.1008], ["C", "2i", 0.1959, 0.2362, 0.3693], ["C", "2i", 0.267, 0.1038, 0.9265], ["C", "2i", 0.2661, 0.139, 0.0385], ["C", "2i", 0.2412, 0.2101, 0.2545], ["C", "2i", 0.3009, 0.014, 0.0912], ["C", "2i", 0.296, 0.0526, 0.2], ["C", "2i", 0.3452, 0.9241, 0.2564], ["O", "2i", 0.2141, 0.5943, 0.7193], ["O", "2i", 0.1334, 0.3749, 0.4095], ["O", "2i", 0.1758, 0.7636, 0.4544], ["O", "2i", 0.1816, 0.7452, 0.2453], ["O", "2i", 0.2127, 0.1223, 0.4182], ["O", "2i", 0.3796, 0.3012, 0.6338], ["O", "2i", 0.4651, 0.0073, 0.6993]], "relaxed_in": "r²SCAN+rVV10", "starting_structure": "a measured one from the Crystallography Open Database"}, "ground_state": {"method": "r²SCAN+rVV10", "program": "dft", "energy_above_hull_meV_per_atom": 163, "magnetic_order": "antiferromagnetic"}, "notes_on_the_results": {"notes": ["By Löwdin's projections, Cu's d orbitals hold 9.27 electrons, and dxy + dx²−y² − (dxz + dyz)/2 − dz² is −0.62, with z along the axis of Vzz. These counts move charge from anions to cations, so they compare only between sites with like neighbours, and to about 0.03 electron. A positive imbalance makes Vzz more positive, but uneven p orbitals, which aren't counted, often outweigh it.", "Where the asymmetry is near 1, Vzz's sign and axis say little.", "The remaining notes are on the crystal's structure and ground state.", "The crystal's relaxation moved far from the starting structure.", "Its volume ends 6% smaller than in the measured structure from which it began. The calculation leaves out thermal and zero-point expansion."]}, "run_times": {"this_property": ["r²SCAN+rVV10 single point with electric field gradients (124 atoms, 48 k-points, spin-polarised): 4.1 min on 16 vCPUs (AMD EPYC).", "r²SCAN+rVV10 single point (124 atoms, 48 k-points, spin-polarised): 5.0 min on 16 vCPUs (AMD EPYC).", "Together these used 2.4 vCPU-hours."]}}